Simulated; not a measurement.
{"formula": "Y2ZrPd3Al3", "space_group": "Amm2", "property": "plasma frequency and Fermi velocity", "method": {"name": "r²SCAN", "program": "The DFT code and BoltzTraP2 26.3.1", "known_error": "In our tests on 28 metals, its plasma frequencies missed the measured ones by 13% in the median and were mostly too high, most of all in the magnets Fe and FeSn, at 1.7 and 2.6 times the measured."}, "notes": ["BoltzTraP2 interpolated the bands from 520 irreducible k-points. The sums over the Fermi surface are at 300 K, without spin–orbit coupling. The plasma frequency is Drude's, unscreened. All electrons are taken to have one mean free path λ, which isn't calculated. Correlations that make electrons heavier are left out."], "structure": {"cell": {"a": 3.758, "b": 12.608, "c": 7.271}, "sites": [["Y", "4d", 0, 0.2067, 0], ["Zr", "2a", 0, 0, 0.3789], ["Pd", "2a", 0, 0, 0.7881], ["Pd", "4e", 0.5, 0.1596, 0.2971], ["Al", "2b", 0.5, 0, 0.0442], ["Al", "4e", 0.5, 0.1189, 0.6645]], "relaxed_in": "r²SCAN", "starting_structure": "a calculated one, made by putting other elements into a structure from the Materials Project or the Crystallography Open Database and relaxing it with the learned potential PET-OMat"}, "values": {"plasma_frequency_eV": 3.6, "rms_fermi_velocity_1e5_m_per_s": 3.88, "resistivity_times_mean_free_path_1e-16_ohm_m2": 17.0, "lowest_plasma_frequency_eV": 2.48, "highest_plasma_frequency_eV": 5.09, "resistivity_times_mean_free_path_along_best_axis_1e-16_ohm_m2": 9.16, "resistivity_times_mean_free_path_along_worst_axis_1e-16_ohm_m2": 33.0}, "ground_state": {"method": "r²SCAN", "program": "dft", "energy_above_hull_meV_per_atom": 26, "magnetic_order": "none"}, "notes_on_the_results": {"notes": ["The plasma frequency is 5.09 eV along a, 2.63 along c and 2.48 along b, with a root mean square of 3.60. On their own k-mesh, these sums have 0.63 states per eV and atom at the Fermi level.", "The resistivity times λ is 9.16 × 10⁻¹⁶ Ω m² along a, 27.3 along c and 33.0 along b, with a harmonic mean of 17.0."]}, "run_times": {"this_property": ["r²SCAN single point with band energies (9 atoms, 256 k-points, bands at 92 k-points): 35 s on 4 vCPUs (AMD EPYC).", "r²SCAN single point with band energies, 4 runs (9 atoms, 256 k-points): from 14 s (bands at 210 k-points) to 25 s (bands at 320 k-points) on 16 vCPUs (AMD EPYC), summing to 81 s.", "BoltzTraP2, band interpolation and Boltzmann transport, 3 runs (9 atoms, 6 bands): from 5 s (92 irreducible k-points) to 5 s (520 irreducible k-points) on 4 vCPUs (AMD EPYC), summing to 15 s.", "Together these used 25 vCPU-minutes."]}}